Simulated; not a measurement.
{"formula": "LiCdNp2O8", "space_group": "Cmm2", "property": "Bader charges", "method": {"name": "r²SCAN+U (U = 1 eV on Np), with Bader's analysis of the density", "program": "our DFT code", "known_error": "In our tests on over 100 crystals, our DFT code's and VASP's mean charges of an element differed by 0.01 e in the median, and by about 0.3 e at most, in perchlorates, where our DFT code's match a calculation with all the electrons."}, "notes": ["Sites are numbered by element in the order of the structure's list, and are given only where an element's atoms differ by 0.05 e or more.", "A Bader charge is not an oxidation state: in a salt it's usually smaller, and in an alloy it also counts how the atoms share the space.", "Our own script averages the atoms' charges, and gives any maximum of the density on a bond between two like atoms of a non-metal or metalloid to those atoms.", "The values leave out spin–orbit coupling.", "The remaining notes are on the crystal's structure and ground state.", "The ground state's moments on neptunium are the spins alone, without the orbital moments that spin–orbit coupling brings. The real moments on neptunium, and their order, may be quite different, or they may vanish.", "With spin–orbit coupling a gap in r²SCAN+U is usually too narrow, so it needn't be nearer the real one than the gap without.", "r²SCAN+U can choose the wrong magnetic order, or give one to a crystal that really has none.", "With a U, an order of the f orbitals can distort a crystal far more than it really does."], "caution": "The crystal's structure or ground state is in some doubt; see the notes after the results.", "values": {"mean_charges_e": {"Li": 0.93, "Cd": 1.43, "Np": 2.9, "O": -1.02}, "charges_of_unlike_sites_e": {"Np1": 2.85, "Np2": 2.96, "O1": -1.01, "O2": -0.95, "O3": -1.03, "O4": -1.08}, "mean_basin_volumes_Å3": {"Li": 3.5, "Cd": 13.9, "Np": 14.1, "O": 14.2}}, "structure": {"cell": {"a": 6.654, "b": 6.89, "c": 6.964}, "sites": [["Li", "2a", 0, 0, 0], ["Cd", "2a", 0, 0, 0.4963], ["Np", "2b", 0, 0.5, 0.2438], ["Np", "2b", 0, 0.5, 0.7532], ["O", "4d", 0.2193, 0, 0.2405], ["O", "4d", 0.2207, 0, 0.7547], ["O", "4e", 0, 0.3164, 0.9898], ["O", "4e", 0, 0.3173, 0.5058]], "relaxed_in": "r²SCAN+U (U = 1 eV on Np)", "starting_structure": "a calculated one from the Alexandria database"}, "ground_state": {"method": "r²SCAN+U", "program": "our DFT code", "energy_above_hull_meV_per_atom": 52, "magnetic_order": "antiferromagnetic", "kind_of_order_is_decided_in_this_method": false}, "notes_on_the_results": {"notes": ["The remaining notes are on the crystal's structure and ground state.", "The crystal's relaxation began in space group C2/m with 12 atoms in the primitive cell, and didn't keep that symmetry.", "The magnetic order is undecided, since the lowest states are too close to rank with confidence."]}, "run_times": {"this_property": ["Our DFT code, r²SCAN+U single point with Bader charges (24 atoms, 128 k-points, spin-polarised): 3.0 min on 16 vCPUs (Intel Xeon)."]}}